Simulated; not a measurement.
{"formula": "Bi2CdO6", "space_group": "P321", "property": "orbital make-up of the electronic states", "method": {"name": "r²SCAN, with Löwdin's projections of the states", "program": "our DFT code", "known_error": "In our tests on 61 crystals, our DFT code and VASP agreed within 0.05 eV on a centre and 1 point on a share nine times in ten, but another choice of orbitals often changes a share by 10 to 60% of itself, and typically moves a centre by 0.1 eV, or by 0.3 for an early metal's d and 0.7 for a metal's p."}, "notes": ["Our DFT code projects the states on free atoms' orbitals, made orthogonal by Löwdin's method, and our own script averages over energy, so counts and shares are approximate.", "A shell's centre is the mean energy of the middle 80% of its filled states, over all its element's atoms, and its marks are the means around their 10% and 90% points. Its count includes its share of the bonds, so a formally empty shell has one too.", "What a shell has below the lowest energy that is counted, as in the 2s bands of N, O and F, is left out, so its count can be short.", "In our tests against measurement (in arXiv:1505.05245 and arXiv:2007.11150), r²SCAN put the d states of Zn and Cd 1.6 to 3.2 eV too high.", "Energies are from the valence-band top, and states are counted down to −12 eV, or −17 for Bi 6s and Cd 4d. A shell may have gaps between its marks, so its centre is a mean and needn't be a level. Weight in a distant band can pull a mark far out, and the centre too.", "The shares of the highest filled and the lowest empty state are means over any states that are degenerate with them. Those within 0.3 eV can differ, since a flatter band nearby can outweigh that state.", "The rest of the states lies in shells that aren't named, such as most elements' outer s, or in no orbital, as between the atoms. Most metals' empty p shells aren't projected on, so their neighbours' counts and shares take in part of that weight.", "These states are calculated without spin–orbit coupling, which would split Bi 6p.", "The remaining notes are on the crystal's structure and ground state.", "The gap of an oxide of Zn, Cd, In or tetravalent Sn in r²SCAN is often half the real one."], "values": {"filled_shells": {"Bi 6s": {"electrons_per_atom": 1.0, "centre_eV": -8.63, "lower_mark_eV": -9.8, "upper_mark_eV": -6.7}, "Bi 6p": {"electrons_per_atom": 1.1, "centre_eV": -3.59, "lower_mark_eV": -5.2, "upper_mark_eV": -2.0}, "Cd 4d": {"electrons_per_atom": 9.9, "centre_eV": -5.68, "lower_mark_eV": -6.0, "upper_mark_eV": -3.9}, "O 2p": {"electrons_per_atom": 5.0, "centre_eV": -1.8, "lower_mark_eV": -5.2, "upper_mark_eV": -0.3}}, "shares_within_0.3_eV_of_the_valence_band_top_percent": {"O 2p": 94, "Cd 4d": 4, "the rest": 2}, "shares_within_0.3_eV_of_the_conduction_band_bottom_percent": {"O 2p": 48, "Bi 6s": 24, "Bi 6p": 1, "the rest": 28}, "shares_of_the_highest_filled_state_percent": {"O 2p": 89, "Cd 4d": 9, "the rest": 2}, "shares_of_the_lowest_empty_state_percent": {"O 2p": 43, "Bi 6s": 24, "the rest": 32}}, "structure": {"cell": {"a": 9.336, "c": 4.971}, "sites": [["Bi", "1a", 0, 0, 0], ["Bi", "2d", "1/3", "2/3", 0.4946], ["Bi", "3f", 0.3017, 0, 0.5], ["Cd", "3e", 0.6307, 0, 0], ["O", "6g", 0.0978, 0.8841, 0.2384], ["O", "6g", 0.1177, 0.5258, 0.2689], ["O", "6g", 0.2196, 0.4451, 0.7244]], "relaxed_in": "r²SCAN", "starting_structure": "a calculated one from the Materials Cloud three-dimensional crystals database, as copied in the data set Massive Atomic Diversity"}, "ground_state": {"method": "r²SCAN", "program": "our DFT code", "energy_above_hull_meV_per_atom": 37, "magnetic_order": "none"}, "run_times": {"this_property": ["Our DFT code, r²SCAN single point with density of states (27 atoms, 96 k-points, 539-point k-mesh for the density of states): 63 s on 16 vCPUs (AMD EPYC)."]}}